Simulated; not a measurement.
{"formula": "CaIr2As2", "space_group": "P4/nmm", "property": "relaxed structure and formation energy", "method": {"name": "r²SCAN", "program": "our DFT code", "known_error": "On compounds other than oxides and halides in our tests, it missed measured formation enthalpies by 0.06 eV per atom and volumes by 1.6% on average. Its competing phases and elements may have used any of our builds. Put on one zero, their energies agreed within 0.13 meV per atom in nine of ten, but about one magnetic run in fifty ended in another state."}, "notes": ["A learned potential took the relaxation's first steps, and DFT finished it. No distortion of lower symmetry was looked for, except any that an order of spins or orbitals brings, so the crystal may be unstable against one.", "The values with spin–orbit coupling rest on a further run, with no atom moved. All the others leave it out. In our tests on six compounds, our DFT code and VASP differed by 0.01 eV per atom on average in the coupling's effect on the formation energy.", "The hull is built from a list of measured and predicted phases of these elements, in the same method. Most of those were relaxed by a learned potential and then loosely by DFT, which in a few left the potential's cell as it was.", "In our tests the cohesive energies of 22 transition metals missed by 0.4 eV per atom on average, and a compound carries its elements' errors in proportion.", "The states at the Fermi level are averaged over about 0.1 eV.", "A label such as Ir1 counts that element's sites, in the structure's order.", "The formation energy is relative to fcc Ca, fcc Ir and black As (not its usual form)."], "structure": {"origin_choice": 2, "cell": {"a": 4.248, "c": 9.976}, "sites": [["Ca", "2c", 0.25, 0.25, 0.2565], ["Ir", "2a", 0.75, 0.25, 0], ["Ir", "2c", 0.25, 0.25, 0.6198], ["As", "2b", 0.75, 0.25, 0.5], ["As", "2c", 0.25, 0.25, 0.8625]], "relaxed_in": "r²SCAN", "before_relaxation": {"source": "a calculated one from the Alexandria database", "space_group": "P4/nmm", "origin_choice": 2, "cell": {"a": 4.249, "c": 10.22}, "sites": [["Ca", "2c", 0.25, 0.25, 0.2543], ["Ir", "2a", 0.75, 0.25, 0], ["Ir", "2c", 0.25, 0.25, 0.6261], ["As", "2b", 0.75, 0.25, 0.5], ["As", "2c", 0.25, 0.25, 0.8636]]}}, "values": {"formation_energy_eV_per_atom": -0.659, "energy_above_hull_meV_per_atom": 70, "cohesive_energy_eV_per_atom": 5.07, "band_gap_eV": 0.0, "states_at_fermi_level_per_eV_per_atom": 0.35, "unenhanced_sommerfeld_coefficient_mJ_per_K2_per_mol_of_atoms": 0.82, "density_g_per_cm3": 10.6, "volume_Å3_per_atom": 18.0, "magnetic_order": "none", "formation_energy_with_spin_orbit_eV_per_atom": -0.646, "band_gap_with_spin_orbit_eV": 0.0, "states_at_fermi_level_with_spin_orbit_per_eV_per_atom": 0.35, "dimensions_of_bonding": 3, "is_polar": false, "nearest_neighbours_Å": {"Ir–As": 2.42, "Ca–As": 3.23}, "neighbours": {"Ca": "8 As at 3.23 Å", "Ir1": "4 As at 2.53 Å and 4 Ir at 3.00 Å [IrAs₄ tetrahedron, angles 107 to 114°]", "Ir2": "5 As (1 at 2.42 and 4 at 2.44 Å) [distorted IrAs₅ square pyramid]", "As1": "4 Ir at 2.44 Å and 4 Ca at 3.23 Å", "As2": "5 Ir (1 at 2.42 and 4 at 2.53 Å) and 4 Ca at 3.23 Å"}, "shortest_distances_of_other_pairs_Å": {"Ca–Ir": 3.25}, "lowest_mixture_of_other_formulas": [{"formula": "Ca4Ir8As7", "space_group": "P2_1/m", "share_of_atoms": 0.871, "formation_energy_eV_per_atom": -0.728, "structure_is_from": "the Materials Project"}, {"formula": "IrAs2", "space_group": "P2_1/c", "share_of_atoms": 0.1, "formation_energy_eV_per_atom": -0.555, "structure_is_from": "the Materials Project"}, {"formula": "Ca4As3", "space_group": "Pbam", "share_of_atoms": 0.029, "formation_energy_eV_per_atom": -1.372, "structure_is_from": "the Materials Project"}], "energy_above_that_mixture_meV_per_atom": 70}, "notes_on_the_results": {"notes": ["Through its 8 As, Ca shares faces with 4 Ca and 5 Ir, edges with 4 Ca and 4 Ir, and corners with 4 Ca and 12 Ir. Through its 4 As, Ir1 shares edges with 4 Ca and 4 Ir, and corners with 8 Ca and 8 Ir (Ir–As–Ir 114 to 123°). Through its 5 As, Ir2 shares faces with 5 Ca, edges with 4 Ir, and corners with 4 Ca and 8 Ir (Ir–As–Ir 121 to 123°).", "Another structure of this formula, one built by analogy with a form of CaIr₂P₂, in space group P3_221, lies 12 meV per atom below the crystal. That structure has a formation energy of −0.672 eV per atom and 19.9 Å³ per atom, and is listed with 15 atoms in its primitive cell. On its own mesh of k-points, that structure's gap is 0.4 eV in r²SCAN (a full calculation, which looks between those k-points, may find it up to 1 eV narrower, or closed).", "No lower state came from starting with parallel spins."]}, "run_times": {"relaxation_and_ground_state": ["The learned potential PET-MAD, first guess at the structure, which DFT may not use (10 atoms): 19 s on 4 vCPUs (AMD EPYC).", "Our DFT code, r²SCAN single point, 5 runs (10 atoms): from 10 s (196 k-points, light settings) to 29 s (64 k-points, spin-polarised) on 4 vCPUs (Intel Xeon), summing to 1.8 min.", "Our DFT code, r²SCAN relaxation (10 atoms, 200 k-points, 8 steps): 49 s on 4 vCPUs (Intel Xeon).", "Our DFT code, r²SCAN single point with band energies (10 atoms, 256 k-points, bands at 126 k-points): 46 s on 16 vCPUs (Intel Xeon).", "Our DFT code, r²SCAN single point with density of states (10 atoms, 147 k-points, 1,176-point k-mesh for the density of states): 38 s on 4 vCPUs (Intel Xeon).", "Our DFT code, r²SCAN+SOC single point with density of states (10 atoms, 147 k-points, 1,176-point k-mesh for the density of states): 35 s on 16 vCPUs (Intel Xeon).", "Together these used 36 vCPU-minutes."]}}